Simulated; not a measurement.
{"material": "amorphous SiO₂/largely crystalline HfO₂ with an oxide layer of 50% Lu and 50% Yb", "family": "dipole layers between amorphous silica and largely crystalline hafnia", "design": {"dopant": "Lu", "codopant": "Yb", "share": 50}, "added_cations_1e14_per_cm2": {"Lu": 3.63, "Yb": 3.63}, "method": "Learned potentials made this structure. NEP89 quenched the two films, and PET-MAD relaxed them, and then, with every mass set to 25 u, melted the middle of the stack at 5000 K, held it at 3200 K for 4.5 ps, cooled it to 1400 K in 9 ps and then to 100 K, and relaxed it. r²SCAN in VASP at 420 eV (PAW, Γ point, dipole correction) then relaxed it for up to 12 steps, towards 0.12 eV/Å. Atoms tagged 0 stayed where the potentials put them, and those tagged 2 moved as one body. A threshold shift is the vacuum step of a blank, which is the same stack with a layer of HfO₂, less this stack's. The learned potential is poor for open 4f shells, so it melted Lu in place of Yb, and only the DFT relaxation tells the two apart. There Yb is trivalent, with its 4f electrons held in the core, so their levels are left out of the gap. Our DFT code has no PAW file of Eu, Gd or Yb with 4f in the core, so VASP calculated these cells. The undoped ones are our DFT code's.", "check_against_measurements": "This method missed its check: for six elements, differences between mean shifts were 0.32 V off, where 0.25 was allowed and predicting no change gives 0.44. That supports a large change's direction, and not its size. The other quantities are unchecked. No measured shift was compared for Lu. No measured shift was compared for Yb.", "limits": "There is no silicon channel, gate metal or fixed charge, and the layer was put at the interface by hand. The potentials have no explicit long-range electrostatics. PET-MAD's energies favour large dipoles more than r²SCAN's do, so it probably exaggerates differences between layers. The slab's free faces can set its gap. The melt's height is fixed by an assumed volume for each oxide, which the added thickness mostly repeats.", "note": "This is one small glass. Its step scatters from glass to glass by 0.6 to 1.2 V, depending on the layer, so only the mean of many is a prediction. A state's shares are of its weight inside VASP's PAW spheres, and another division would give other shares.", "zero_of_the_shifts": "The blank only adds HfO₂ to HfO₂, which should shift nothing, yet its vacuum step lies 0.26 ± 0.05 V from that of the stack with no layer, for an unknown cause. So the zero of these shifts is unsure by about that much, and those from the blank were mostly more negative than the measured ones.", "threshold_shift_of_all_cells_V": {"mean": -0.288, "standard_error": 0.083, "cells": 128, "mean_from_the_stack_with_no_layer": -0.023}, "r2SCAN": {"vacuum_step_hafnia_less_silica_eV": -3.175, "slab_gap_eV": 2.951, "highest_filled_state_shares": {"O": 0.91, "Si": 0.0, "Hf": 0.0, "Lu": 0.0, "Yb": 0.08}, "lowest_empty_state_shares": {"O": 0.14, "Si": 0.0, "Hf": 0.86, "Lu": 0.0, "Yb": 0.0}, "threshold_shift_V": 1.351, "largest_force_left_eV_per_angstrom": 0.279, "dopants": {"Lu": {"effective_coordination_number": 5.11, "oxygen_bond_angstrom": 2.196, "share_of_its_oxygens_on_Si": 0.33, "share_of_its_oxygens_on_Hf": 0.6}, "Yb": {"effective_coordination_number": 5.08, "oxygen_bond_angstrom": 2.191, "share_of_its_oxygens_on_Si": 0.72, "share_of_its_oxygens_on_Hf": 0.17}}, "Si_O_Si_bridges": 41, "oxygens_on_one_Si": 14, "O_O_bonds": 0}, "structure_from_the_learned_potentials": {"cell_angstrom": [10.5, 10.5, 29.0], "elements": "O Si O O O O O O Si Si O O O Si O O O Si O O Si O O O Si Si O Si Si Si Si O O O O O O Si Si O Si O Si O O O O O Si Si O O O Si O O O Si O O Si O Si O O Si Si O O O O O Hf O O O Hf O O O O O O O O O Hf O Hf O O O O O O O Hf O O O O O Hf O Hf O O O Hf O Hf Hf Hf O O O Hf O Hf Hf O O O Hf Hf O Hf O Hf O O Hf O O O Hf O Hf Hf Hf O Hf O O Lu O Lu O O Yb O O O Lu O O O O O O Yb Lu Yb Yb", "tags": "11000011000111110101000110110001100010001001010111000100100101010110100021211122221122221212212211122111121222221212111121122122212211111212211111111111111111111111", "positions_angstrom": [[7.501, 2.629, 11.723], [0.829, 1.045, 9.358], [7.84, 9.416, 5.69], [8.157, 5.403, 7.48], [1.144, 0.239, 5.937], [3.814, 4.537, 5.678], [6.646, 7.666, 14.21], [6.576, 1.049, 9.877], [5.002, 1.686, 6.212], [2.759, 5.348, 6.64], [5.724, 2.92, 5.467], [3.241, 4.438, 11.602], [4.284, 10.38, 9.377], [3.313, 10.214, 10.659], [8.915, 4.842, 12.935], [3.358, 10.25, 14.125], [7.448, 3.324, 8.988], [9.656, 5.276, 11.521], [1.737, 1.59, 8.059], [9.678, 1.783, 13.163], [8.158, 5.497, 5.852], [0.932, 2.723, 5.739], [3.029, 6.828, 6.059], [9.242, 4.885, 9.982], [8.543, 8.255, 11.295], [9.995, 9.21, 8.742], [9.643, 8.768, 10.227], [1.953, 4.3, 12.554], [6.322, 9.556, 6.256], [4.019, 7.942, 6.674], [8.679, 4.283, 8.53], [5.012, 5.838, 10.112], [7.05, 7.944, 10.854], [1.177, 5.092, 6.539], [6.14, 9.698, 7.874], [0.122, 8.522, 5.694], [1.571, 2.771, 12.847], [4.744, 5.787, 8.536], [5.435, 4.437, 5.921], [9.903, 0.354, 8.792], [4.814, 4.685, 11.317], [5.652, 0.36, 5.596], [0.051, 3.935, 6.317], [3.847, 0.844, 11.755], [9.838, 3.474, 7.712], [5.346, 3.348, 10.585], [8.956, 8.503, 7.73], [1.845, 10.468, 10.048], [0.533, 1.594, 12.317], [6.783, 2.609, 10.321], [4.578, 7.365, 8.111], [5.369, 8.294, 5.842], [9.338, 4.465, 5.363], [4.55, 0.338, 13.124], [8.583, 6.984, 5.452], [2.973, 9.179, 6.584], [0.408, 1.945, 10.655], [1.333, 9.26, 6.541], [5.412, 1.902, 7.758], [5.499, 5.478, 12.523], [9.041, 8.372, 6.108], [3.363, 8.775, 11.46], [1.845, 1.586, 6.439], [8.567, 8.993, 12.741], [5.596, 4.886, 7.483], [2.855, 6.13, 15.02], [5.609, 0.513, 8.72], [3.397, 1.702, 6.03], [2.69, 9.563, 16.542], [3.217, 5.222, 8.223], [0.969, 8.95, 8.097], [6.674, 5.241, 5.222], [6.51, 7.723, 23.351], [1.118, 2.126, 19.154], [10.466, 5.985, 23.725], [3.445, 7.456, 14.275], [4.035, 0.5, 15.908], [9.266, 2.535, 20.162], [2.408, 9.481, 23.772], [5.213, 9.472, 23.721], [2.726, 4.226, 21.948], [0.007, 4.236, 21.761], [4.242, 7.721, 18.001], [6.916, 4.454, 17.868], [2.408, 5.975, 23.766], [7.982, 0.726, 21.96], [6.508, 0.724, 23.348], [7.654, 9.477, 23.778], [0.083, 4.035, 19.578], [0.013, 0.728, 21.764], [9.378, 7.904, 18.104], [10.458, 2.488, 23.715], [2.732, 0.726, 21.957], [1.054, 9.793, 19.172], [5.263, 7.718, 21.763], [7.985, 7.731, 21.967], [2.85, 9.235, 18.465], [0.74, 5.044, 11.754], [4.258, 4.179, 18.126], [5.256, 4.222, 21.755], [2.402, 2.48, 23.767], [4.057, 9.386, 20.151], [5.372, 0.681, 19.693], [9.263, 9.478, 20.206], [2.938, 2.625, 18.337], [0.015, 7.742, 21.772], [5.838, 9.791, 16.176], [7.979, 4.232, 21.955], [3.846, 5.975, 22.238], [7.649, 2.477, 23.766], [9.097, 5.981, 22.251], [1.259, 4.229, 23.344], [3.106, 5.92, 17.95], [5.262, 0.719, 21.76], [4.202, 5.983, 19.962], [5.211, 5.968, 23.717], [5.616, 7.638, 19.568], [5.297, 1.245, 14.256], [0.05, 7.931, 19.695], [8.262, 5.993, 17.965], [5.207, 2.476, 23.714], [6.492, 2.242, 19.055], [1.799, 6.379, 16.286], [1.264, 7.731, 23.355], [1.259, 0.73, 23.349], [6.816, 6.031, 19.814], [3.848, 9.476, 22.243], [7.654, 5.974, 23.776], [9.092, 2.481, 22.241], [9.443, 4.094, 17.946], [10.464, 9.489, 23.736], [3.843, 2.476, 22.237], [4.102, 2.469, 20.113], [3.052, 2.146, 16.442], [6.487, 9.543, 19.316], [7.984, 2.688, 17.583], [8.859, 0.819, 18.045], [6.504, 4.225, 23.343], [10.148, 0.747, 19.596], [9.101, 9.481, 22.255], [2.733, 7.728, 21.96], [5.642, 4.288, 19.544], [6.762, 7.398, 17.603], [9.693, 5.965, 19.873], [7.258, 9.825, 14.218], [1.069, 0.114, 12.593], [0.076, 7.752, 16.208], [8.733, 9.052, 15.641], [9.332, 6.861, 11.734], [1.902, 8.867, 13.211], [5.634, 9.685, 12.782], [7.759, 2.442, 15.715], [0.347, 7.719, 14.169], [7.796, 9.404, 17.495], [1.811, 4.491, 18.655], [1.766, 7.397, 18.771], [2.274, 5.043, 13.984], [4.108, 5.768, 16.058], [9.016, 6.25, 16.089], [3.979, 0.616, 18.223], [8.772, 6.996, 13.95], [5.308, 7.629, 15.865], [8.153, 2.994, 13.614], [5.384, 7.622, 12.058]]}, "structure_after_r2SCAN": {"cell_angstrom": [10.5, 10.5, 29.0], "elements": "O Si O O O O O O Si Si O O O Si O O O Si O O Si O O O Si Si O Si Si Si Si O O O O O O Si Si O Si O Si O O O O O Si Si O O O Si O O O Si O O Si O Si O O Si Si O O O O O Hf O O O Hf O O O O O O O O O Hf O Hf O O O O O O O Hf O O O O O Hf O Hf O O O Hf O Hf Hf Hf O O O Hf O Hf Hf O O O Hf Hf O Hf O Hf O O Hf O O O Hf O Hf Hf Hf O Hf O O Lu O Lu O O Yb O O O Lu O O O O O O Yb Lu Yb Yb", "tags": "11000011000111110101000110110001100010001001010111000100100101010110100021211122221122221212212211122111121222221212111121122122212211111212211111111111111111111111", "positions_angstrom": [[7.623, 2.522, 11.632], [0.832, 1.038, 9.343], [7.84, 9.416, 5.69], [8.157, 5.403, 7.48], [1.144, 0.239, 5.937], [3.814, 4.537, 5.678], [6.759, 7.593, 14.006], [6.571, 0.983, 9.854], [5.002, 1.686, 6.212], [2.759, 5.348, 6.64], [5.724, 2.92, 5.467], [3.25, 4.33, 11.42], [4.216, 10.396, 9.2], [3.335, 10.183, 10.514], [8.907, 4.81, 12.874], [3.576, 10.162, 13.903], [7.448, 3.324, 8.988], [9.703, 5.194, 11.481], [1.737, 1.59, 8.059], [9.752, 1.794, 13.17], [8.158, 5.497, 5.852], [0.932, 2.723, 5.739], [3.029, 6.828, 6.059], [9.258, 4.862, 9.96], [8.635, 8.128, 11.204], [9.995, 9.21, 8.742], [9.735, 8.719, 10.211], [2.024, 4.166, 12.436], [6.322, 9.556, 6.256], [4.019, 7.942, 6.674], [8.679, 4.283, 8.53], [5.044, 5.799, 10.111], [7.167, 7.71, 10.776], [1.177, 5.092, 6.539], [6.14, 9.698, 7.874], [0.122, 8.522, 5.694], [1.701, 2.645, 12.806], [4.744, 5.787, 8.536], [5.435, 4.437, 5.921], [9.903, 0.354, 8.792], [4.831, 4.599, 11.266], [5.652, 0.36, 5.596], [0.051, 3.935, 6.317], [3.949, 0.8, 11.582], [9.838, 3.474, 7.712], [5.404, 3.264, 10.593], [8.956, 8.503, 7.73], [1.828, 10.439, 10.036], [0.585, 1.537, 12.3], [6.826, 2.538, 10.274], [4.578, 7.365, 8.111], [5.369, 8.294, 5.842], [9.338, 4.465, 5.363], [4.735, 0.272, 12.884], [8.583, 6.984, 5.452], [2.973, 9.179, 6.584], [0.425, 1.916, 10.661], [1.333, 9.26, 6.541], [5.412, 1.902, 7.758], [5.473, 5.358, 12.514], [9.041, 8.372, 6.108], [3.442, 8.74, 11.305], [1.845, 1.586, 6.439], [8.65, 8.925, 12.608], [5.596, 4.886, 7.483], [3.087, 6.037, 14.769], [5.598, 0.514, 8.674], [3.397, 1.702, 6.03], [2.926, 9.425, 16.256], [3.217, 5.222, 8.223], [0.969, 8.95, 8.097], [6.674, 5.241, 5.222], [6.795, 7.569, 22.997], [1.366, 1.99, 18.821], [10.751, 5.83, 23.37], [3.655, 7.372, 14.022], [4.267, 0.4, 15.64], [9.525, 2.376, 19.818], [2.693, 9.326, 23.418], [5.498, 9.318, 23.367], [3.011, 4.071, 21.594], [0.292, 4.082, 21.407], [4.477, 7.586, 17.716], [7.192, 4.29, 17.608], [2.693, 5.82, 23.412], [8.267, 0.572, 21.606], [6.793, 0.569, 22.994], [7.939, 9.323, 23.424], [0.341, 3.874, 19.225], [0.298, 0.573, 21.41], [9.588, 7.774, 17.822], [10.743, 2.334, 23.361], [3.017, 0.571, 21.602], [1.288, 9.632, 18.806], [5.548, 7.563, 21.409], [8.27, 7.576, 21.613], [3.095, 9.088, 18.151], [0.76, 4.876, 11.717], [4.516, 4.042, 17.819], [5.541, 4.068, 21.401], [2.687, 2.325, 23.412], [4.305, 9.263, 19.828], [5.616, 0.509, 19.355], [9.546, 9.337, 19.891], [3.183, 2.498, 18.03], [0.3, 7.587, 21.418], [6.045, 9.69, 15.942], [8.264, 4.077, 21.601], [4.131, 5.82, 21.884], [7.934, 2.322, 23.412], [9.382, 5.826, 21.897], [1.544, 4.075, 22.99], [3.351, 5.781, 17.668], [5.546, 0.565, 21.406], [4.463, 5.84, 19.65], [5.496, 5.814, 23.362], [5.88, 7.487, 19.231], [5.516, 1.165, 14.022], [0.299, 7.784, 19.362], [8.516, 5.841, 17.676], [5.492, 2.321, 23.36], [6.745, 2.083, 18.796], [2.052, 6.312, 16.051], [1.549, 7.576, 23.0], [1.544, 0.575, 22.995], [7.06, 5.883, 19.515], [4.133, 9.322, 21.889], [7.939, 5.819, 23.422], [9.377, 2.326, 21.887], [9.7, 3.942, 17.631], [10.749, 9.334, 23.381], [4.128, 2.322, 21.883], [4.36, 2.312, 19.789], [3.287, 2.042, 16.157], [6.733, 9.394, 19.023], [8.239, 2.5, 17.388], [9.117, 0.625, 17.755], [6.789, 4.07, 22.989], [10.43, 0.585, 19.258], [9.386, 9.326, 21.901], [3.018, 7.574, 21.606], [5.897, 4.134, 19.215], [6.986, 7.251, 17.316], [9.95, 5.811, 19.553], [7.41, 9.797, 13.997], [1.101, 0.05, 12.591], [0.328, 7.627, 15.968], [8.89, 8.884, 15.374], [9.499, 6.798, 11.684], [2.046, 8.829, 13.05], [5.811, 9.611, 12.552], [7.852, 2.163, 15.588], [0.517, 7.63, 13.976], [8.02, 9.249, 17.204], [2.07, 4.35, 18.35], [2.022, 7.257, 18.497], [2.431, 4.941, 13.819], [4.346, 5.671, 15.795], [9.263, 6.118, 15.868], [4.213, 0.479, 17.91], [8.869, 6.978, 13.831], [5.465, 7.572, 15.606], [8.14, 2.938, 13.522], [5.457, 7.501, 11.959]]}, "run_times": ["melt and quench of 2 cells with the learned potential PET-MAD, 64 runs (164 atoms): 2,031 to 5,452 s each on 4 vCPUs (AMD EPYC, Intel Xeon).", "r²SCAN relaxation in VASP, 128 runs (164 atoms): 2,058 to 8,592 s each on 16 vCPUs (AMD EPYC, Intel Xeon).", "HSE06 single point in VASP, 4 runs (164 atoms): 1,301 to 2,022 s each on 16 vCPUs (AMD EPYC, Intel Xeon)."]}